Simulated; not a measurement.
{"formula": "Gd(HF)(BF4)2F", "space_group": "P2_1/m", "property": "electric field gradients and quadrupole couplings", "method": {"name": "r²SCAN", "program": "dft", "known_error": "In our tests on 74 crystals, none a known magnet or with a U, 83 quadrupole couplings lay typically 10% from the measured ones, but small ones can be far off, and in four salts with nearly degenerate d orbitals Fe's Mössbauer splittings were mostly 1.6 to 3 times too large."}, "notes": ["The gradients are for atoms at rest. Vzz is the tensor's principal value of largest size. A coupling is the size of eQVzz/h, for the isotope's tabulated quadrupole moment Q (Stone, IAEA, INDC(NDS)-0833, 2021). A site's number counts its element's sites in the structure's order.", "Spin–orbit coupling is left out, which can move the gradients at and beside Gd. In our tests it moved some heavy elements' by next to nothing, and Bi's in Bi₂Se₃ by over half.", "The gradient at Gd is less sure than the known error says: in our tests on three metals, Gd's was 0.4 to 1.6 times the measured one.", "The gradients are those of the magnetic state, whose order, uneven filling of the orbitals or slight distortion can give a site a gradient or an asymmetry that the structure's symmetry forbids. Where it makes a site's atoms differ, the largest is given. An NQR line leaves out the hyperfine field of that order, which would split it.", "Our tests had no ²H.", "The remaining notes are on the crystal's structure and ground state.", "The gap of a halide in r²SCAN is typically 25 to 35% too narrow, by our tests.", "r²SCAN can choose the wrong magnetic order, or give one to a crystal that really has none."], "caution": "Some of these results are doubtful; see the notes after them.", "structure": {"cell": {"a": 7.03, "b": 5.759, "c": 8.648, "beta": 113.12}, "sites": [["Gd", "2e", 0.2307, 0.25, 0.1553], ["B", "2e", 0.4223, 0.25, 0.8107], ["B", "2e", 0.7399, 0.25, 0.5499], ["H", "2e", 0.9417, 0.25, 0.3559], ["F", "2a", 0, 0, 0], ["F", "2e", 0.2761, 0.25, 0.8852], ["F", "2e", 0.3311, 0.25, 0.6405], ["F", "2e", 0.5692, 0.25, 0.3966], ["F", "2e", 0.9212, 0.25, 0.5211], ["F", "2e", 0.9437, 0.25, 0.2453], ["F", "4f", 0.2642, 0.5521, 0.3566], ["F", "4f", 0.4488, 0.5516, 0.1304]], "relaxed_in": "r²SCAN", "starting_structure": "a guess, made by putting other elements into another crystal's structure, and relaxing or resizing it with learned potentials"}, "values": {"sites": {"Gd": {"Vzz_1e21_V_per_m2": 14.6, "asymmetry": 0.06, "isotope": "155Gd", "quadrupole_coupling_size_MHz": 449, "highest_NQR_line_MHz": 224}, "B1": {"Vzz_1e21_V_per_m2": -0.64, "asymmetry": 0.27, "Vzz_axis": "towards a neighbouring F", "isotope": "11B", "quadrupole_coupling_size_MHz": 0.627, "highest_NQR_line_MHz": 0.317}, "B2": {"Vzz_1e21_V_per_m2": -0.159, "asymmetry": 0.81, "Vzz_axis": "towards a neighbouring F", "isotope": "11B", "quadrupole_coupling_size_MHz": 0.156, "highest_NQR_line_MHz": 0.086}, "H": {"Vzz_1e21_V_per_m2": 3.16, "asymmetry": 0.03, "isotope": "2H", "quadrupole_coupling_size_MHz": 0.218, "highest_NQR_line_MHz": 0.165}, "F1": {"Vzz_1e21_V_per_m2": 6.2, "asymmetry": 0.16}, "F2": {"Vzz_1e21_V_per_m2": 16.2, "asymmetry": 0.11}, "F3": {"Vzz_1e21_V_per_m2": 14.9, "asymmetry": 0.04}, "F4": {"Vzz_1e21_V_per_m2": 17.0, "asymmetry": 0.06}, "F5": {"Vzz_1e21_V_per_m2": 15.2, "asymmetry": 0.2}, "F6": {"Vzz_1e21_V_per_m2": 20.6, "asymmetry": 0.2}, "F7": {"Vzz_1e21_V_per_m2": 16.9, "asymmetry": 0.04}, "F8": {"Vzz_1e21_V_per_m2": 16.2, "asymmetry": 0.05}}}, "ground_state": {"method": "r²SCAN", "program": "dft", "energy_above_hull_meV_per_atom": 0, "magnetic_order": "antiferromagnetic", "kind_of_order_is_decided_in_this_method": false}, "notes_on_the_results": {"notes": ["By Löwdin's projections, B1's p orbital along the axis of Vzz holds 0.51 electrons, and the two across it 0.50 each on average; B2's p orbital along the axis of Vzz holds 0.51 electrons, and the two across it 0.51 each on average. These counts move charge from anions to cations, so they compare only between sites with like neighbours, and to about 0.03 electron. In our tests an imbalance of under 0.2 electron followed the gradient poorly.", "Where the asymmetry is near 1, Vzz's sign and axis say little.", "The remaining notes are on the crystal's structure and ground state.", "The magnetic order is undecided, since the lowest states are too close to rank with confidence.", "The gap depends on the order: in r²SCAN and on the same k-points, another state, with a net moment of 7.0 μB per formula unit, has a gap that is 0.08 eV narrower."]}, "run_times": {"this_property": ["r²SCAN single point with electric field gradients (28 atoms, 144 k-points, spin-polarised): 2.0 min on 16 vCPUs (Intel Xeon).", "r²SCAN single point (28 atoms, 144 k-points, spin-polarised): 65 s on 16 vCPUs (AMD EPYC).", "Together these used 50 vCPU-minutes."]}}